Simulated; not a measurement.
{"molecule": "Ru(PhEt)(C4H6)", "what": "The cross section and rate for the ionisation of (butadiene)(ethylbenzene)ruthenium by electrons, with its polarisability, in the gas", "formula": "C12H16Ru", "ligands": {"PhEt": "ethylbenzene", "C4H6": "butadiene"}, "about": "Each species is calculated as one molecule in vacuum, in its lowest form found. Molecules are chosen to fill series, and some have never been made.", "series": ["The ions of Ru(C4H6)L (L neutral), in the gas", "The ions of Ru(PhEt)L (L neutral), in the gas"], "method": {"structure": "The lowest form found of the neutral, a singlet, from starts that the learned potential OrbMol-v2 proposed. It was relaxed in ωB97X-D3(BJ), in PySCF.", "cross_section": "The binary-encounter-Bethe (BEB) model of Kim and Rudd (Phys. Rev. A 50, 3954), a formula with no fitted constant, on the binding and kinetic energies of Hartree–Fock orbitals from PySCF 2.15.1. Those are in def2-TZVP. The level with the largest share (79%) of the orbital that ωB97X-D3(BJ)'s ion lacks is moved to ωB97M-V's vertical ionisation energy, as is any that lies above that, and the others keep Hartree–Fock's energies, which are often too deep. The rates depend strongly on those levels, so they're rougher than the peak. It's the total over all the ions that a collision gives, but leaves out excitation followed by autoionisation. Orbitals of like energies are listed together. Atoms beyond Ne have that basis uncontracted, and SBKJC core potentials, after Huo and Kim (Chem. Phys. Lett. 319, 576). Ionisation from those cores is left out.", "on_G₀W₀'s_levels": "The same sum, on ωB97X-D3(BJ)'s orbitals in that basis, with their binding energies from PySCF's G₀W₀ (density-fitted, by analytic continuation), and with no level moved. Each estimates a band of the photoelectron spectrum, without spin–orbit coupling, though beyond about 20 eV a real band often breaks up into satellites. Levels that DFT puts deeper than 40 eV only keep DFT's energies, and are marked so. A level's make-up is Löwdin's, in the free atoms' orbitals.", "dipole_and_polarisability": "ωB97M-V without its VV10 term, in PySCF, with all electrons in x2c-TZVPPall and diffuse functions. The polarisability is the electronic part alone, from the dipole in small static fields."}, "checks_against_measurements": ["On 1 measured peak cross section of a transition metal's compound, BEB on Hartree–Fock's levels is off by 0.30 Å² (2.0%), but that is too few to judge. BEB on G₀W₀'s levels is off by 9.7%.", "The rates, and the cross sections away from the peak, aren't checked.", "On 23 measured first photoelectron bands of transition metals' compounds (mostly closed shells), G₀W₀ is off by a mean of 0.25 eV (2.6%) and at most 0.7 eV, which passes the limit of 5% that was set beforehand. Their deeper levels aren't checked.", "On 16 measured polarisabilities (of hydrides, halides, three metallocenes and OsO4), ωB97M-V is off by a mean of 0.31 Å³ (3.6%), which passes the limit of 6% that was set beforehand, as do its trends. It had no case like this one, so this counts as unchecked."], "vertical_ionisation_energy_eV": {"ωB97M-V": 6.74, "PBE0-D3(BJ)": 6.72, "r²SCAN-D4": 6.76, "B2GP-PLYP-D3(BJ)": 7.07}, "Hartree–Fock_orbitals_[binding_eV,kinetic_eV,electrons]": [[7.2, 39.9, 2, "moved to the ionisation energy"], [8.8, 41.7, 2], [9.0, 56.0, 2], [9.4, 49.2, 2], [9.7, 61.0, 2], [10.9, 35.5, 2], [11.3, 33.8, 4], [13.4, 32.6, 8], [13.8, 33.3, 2], [14.3, 33.2, 4], [14.6, 28.7, 2], [15.0, 32.4, 2], [15.7, 29.3, 2], [16.5, 31.4, 2], [16.8, 26.9, 2], [16.9, 31.9, 2], [17.7, 31.9, 6], [18.8, 33.7, 2], [19.7, 27.7, 2], [22.0, 36.7, 2], [22.6, 35.5, 2], [23.1, 38.5, 2], [24.0, 36.6, 2], [25.4, 39.5, 2], [27.3, 39.0, 2], [28.4, 41.6, 2], [29.3, 39.2, 4], [32.1, 38.9, 2], [59.0, 59.5, 6], [86.4, 37.1, 2], [305.8, 435.9, 24]], "BEB_cross_section_Å²": {"8 eV": 0.369, "10 eV": 1.33, "12 eV": 3.01, "15 eV": 6.32, "20 eV": 13.1, "30 eV": 23.2, "50 eV": 31.7, "70 eV": 33.5, "100 eV": 32.7, "200 eV": 26.0, "500 eV": 15.3, "1000 eV": 9.27}, "its_peak": {"eV": 74, "Å²": 33.6}, "BEB_rate_coefficient_for_Maxwellian_electrons_m³_per_s": {"kT = 2 eV": {"value": 1.8e-15, "with_the_methods'_highest_and_lowest_ionisation_energies": [1.6e-15, 1.8e-15]}, "kT = 3 eV": {"value": 1e-14, "with_the_methods'_highest_and_lowest_ionisation_energies": [9.5e-15, 1e-14]}, "kT = 5 eV": {"value": 5.3e-14, "with_the_methods'_highest_and_lowest_ionisation_energies": [5.1e-14, 5.3e-14]}, "kT = 10 eV": {"value": 2.4e-13, "with_the_methods'_highest_and_lowest_ionisation_energies": [2.4e-13, 2.4e-13]}}, "on_G₀W₀'s_levels": {"G₀W₀_levels_[binding_eV,kinetic_eV,electrons,make-up]": [[6.8, 45.3, 2, "53% C 2p, 39% Ru 4d"], [7.2, 61.8, 2, "81% Ru 4d"], [7.7, 52.9, 2, "63% Ru 4d, 34% C 2p"], [8.0, 52.0, 2, "62% Ru 4d, 35% C 2p"], [8.7, 38.6, 2, "71% C 2p, 22% Ru 4d"], [10.3, 36.4, 2, "75% C 2p"], [10.6, 34.7, 4, "80% C 2p"], [12.2, 35.3, 6, "69% C 2p, 26% H 1s"], [12.6, 31.7, 4, "64% C 2p, 32% H 1s"], [13.1, 34.0, 4, "68% C 2p, 26% H 1s"], [13.4, 31.1, 4, "77% C 2p"], [14.3, 29.4, 2, "71% C 2p, 21% H 1s"], [15.0, 32.9, 4, "72% C 2p, 20% H 1s"], [15.3, 28.2, 2, "73% C 2p, 21% H 1s"], [15.8, 33.8, 4, "64% C 2p, 23% H 1s"], [16.1, 27.2, 2, "64% C 2p, 26% H 1s"], [17.0, 34.8, 2, "35% C 2p, 34% H 1s"], [17.5, 28.2, 2, "56% C 2p, 26% H 1s"], [19.2, 37.1, 2, "46% C 2p, 28% C 2s"], [19.8, 36.8, 2, "38% C 2s, 34% C 2p"], [20.0, 38.8, 2, "46% C 2p, 33% C 2s"], [20.9, 37.3, 2, "37% C 2p, 37% C 2s"], [21.9, 40.6, 2, "56% C 2s, 21% C 2p"], [23.4, 40.1, 2, "54% C 2s, 24% C 2p"], [23.9, 42.5, 2, "58% C 2s, 26% C 2p"], [24.9, 40.0, 4, "64% C 2s"], [26.8, 39.4, 2, "67% C 2s"], [52.2, 59.9, 6, "97% Ru 4p", "DFT's"], [75.6, 37.4, 2, "93% Ru 4s", "DFT's"], [279.8, 435.5, 24, "99% C 1s", "DFT's"]], "BEB_cross_section_Å²": {"8 eV": 0.518, "10 eV": 2.3, "12 eV": 4.52, "15 eV": 9.13, "20 eV": 17.5, "30 eV": 29.2, "50 eV": 38.1, "70 eV": 39.7, "100 eV": 38.2, "200 eV": 29.9, "500 eV": 17.4, "1000 eV": 10.5}, "its_peak": {"eV": 70, "Å²": 39.7}, "BEB_rate_coefficient_for_Maxwellian_electrons_m³_per_s": {"kT = 2 eV": 2.7e-15, "kT = 3 eV": 1.5e-14, "kT = 5 eV": 7.2e-14, "kT = 10 eV": 3.1e-13}, "agreement": "Its first level, at 6.79 eV, is 1% above ωB97M-V's vertical ionisation energy without its spin–orbit shift. Its peak is 18% above that on Hartree–Fock's levels, and its rate at kT = 3 eV is 46% above theirs."}, "in_ωB97M-V": {"dipole_moment_D": 2.42, "mean_polarisability_Å³": 24.5}, "atoms_in_ωB97X-D3(BJ)_Å": "Ru 0.000 0.000 0.000; C -0.225 3.846 0.542; C -1.487 3.005 0.367; C -1.308 1.728 -0.426; C -2.114 0.594 -0.112; C -1.936 -0.645 -0.789; C -0.994 -0.743 -1.850; C -0.178 0.374 -2.146; C -0.332 1.614 -1.454; H 0.586 3.237 0.969; H 0.128 4.265 -0.412; H -0.420 4.693 1.218; H -2.273 3.603 -0.128; H -1.887 2.732 1.357; H -2.826 0.661 0.714; H -2.532 -1.514 -0.501; H -0.839 -1.690 -2.369; H 0.617 0.275 -2.887; H 0.321 2.451 -1.695; C 2.048 -0.626 0.049; C 1.228 -1.520 0.818; C 0.445 -0.922 1.849; C 0.580 0.503 1.989; H 2.687 0.101 0.562; H 2.497 -1.035 -0.864; H 1.083 -2.573 0.556; H -0.303 -1.511 2.389; H -0.152 1.004 2.634; H 1.581 0.946 2.043", "run_times": ["ωB97X-D3(BJ) relaxations of a neutral species, with its vibrations, and its single points in four functionals and with spin–orbit coupling, and its ions at that structure, its Hartree–Fock orbitals and its dipole in small fields, in PySCF (29 atoms): 2,314 s on 16 vCPUs (AMD EPYC).", "ωB97X-D3(BJ) single points of a neutral and its cation, with the neutral's Hartree–Fock orbitals and G0W0 levels, in PySCF (29 atoms): 414 s on 16 vCPUs (Intel Xeon)."]}